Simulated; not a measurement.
{"formula": "Ba3ZrTi2O9", "space_group": "P-3m1", "property": "Seebeck coefficient against doping and temperature", "of": {"carriers": "holes"}, "method": {"name": "Boltzmann equation at a constant relaxation time, on r²SCAN's bands with spin–orbit coupling", "program": "The DFT code and BoltzTraP2 26.3.1", "known_error": "In our only tests with gaps over 1 eV in r²SCAN, on three oxides and TiCoSb, whose gaps reach 2.2 eV, it fell short of all 14 measured coefficients, typically by a third."}, "notes": ["BoltzTraP2 interpolated the bands from 217 k-points that symmetry leaves distinct, and misses further points near the edges by about 2 meV.", "Each mass is that of one parabolic band with as many holes and the same conductivity or Seebeck coefficient.", "The values without an axis are for grains of all orientations side by side.", "While one sign of carrier conducts, the coefficient depends on how the relaxation time changes with energy, and not on its length. The second set of values has scattering in proportion to the density of states, which in doped crystals missed measurements by more, nearly always falling short, and sometimes had the wrong sign.", "Doping only moves the Fermi level in the static crystal's bands, which is crude at 10²¹ per cm³. Phonon drag and polarons are left out, and whether the crystal can be so doped or so heated isn't calculated.", "The remaining notes are on the crystal's structure and ground state.", "The gap in r²SCAN is typically 20 to 30% too narrow, by our tests."], "caution": "Some of these results are doubtful; see the notes after them.", "structure": {"cell": {"a": 5.742, "c": 7.042}, "sites": [["Ba", "1a", 0, 0, 0], ["Ba", "2d", "1/3", "2/3", 0.3275], ["Zr", "1b", 0, 0, 0.5], ["Ti", "2d", "1/3", "2/3", 0.8375], ["O", "3e", 0.5, 0, 0], ["O", "6i", 0.1719, 0.8281, 0.674]], "relaxed_in": "r²SCAN", "starting_structure": "a calculated one from the Alexandria database"}, "values": {"net_doping_per_cm3": [1e+18, 1e+19, 1e+20, 1e+21], "seebeck_coefficient_microvolt_per_K": {"300 K": [743, 545, 349, 163], "600 K": [814, 615, 417, 220], "900 K": [850, 652, 454, 256]}, "seebeck_coefficient_with_scattering_by_density_of_states_microvolt_per_K": {"300 K": [676, 478, 287, 133], "600 K": [781, 583, 386, 197], "900 K": [825, 627, 429, 233]}, "seebeck_coefficient_by_axis_microvolt_per_K": {"a": {"300 K": [745, 547, 350, 165], "600 K": [818, 620, 421, 225], "900 K": [856, 657, 459, 262]}, "c": {"300 K": [740, 542, 345, 159], "600 K": [804, 606, 408, 210], "900 K": [837, 639, 440, 242]}}, "conductivity_over_relaxation_time_1e18_per_ohm_m_s": {"300 K": [0.014, 0.14, 1.4, 13], "600 K": [0.012, 0.12, 1.2, 12], "900 K": [0.011, 0.11, 1.1, 11]}, "conductivity_over_relaxation_time_by_axis_1e18_per_ohm_m_s": {"a": {"300 K": [0.014, 0.14, 1.4, 13], "600 K": [0.013, 0.13, 1.3, 13], "900 K": [0.012, 0.12, 1.2, 12]}, "c": {"300 K": [0.013, 0.13, 1.3, 13], "600 K": [0.012, 0.12, 1.2, 11], "900 K": [0.0099, 0.099, 0.99, 9.5]}}, "fermi_level_below_the_valence_band_top_eV": {"300 K": [-0.15, -0.09, -0.03, 0.05], "600 K": [-0.36, -0.24, -0.12, 0.01], "900 K": [-0.59, -0.42, -0.24, -0.05]}, "conductivity_mass_in_electron_masses": {"300 K": [2.1, 2.1, 2.1, 2.1], "600 K": [2.3, 2.3, 2.3, 2.3], "900 K": [2.5, 2.5, 2.5, 2.6]}, "seebeck_mass_in_electron_masses": {"300 K": [6.9, 6.9, 7.0, 6.9], "600 K": [6.0, 6.0, 5.9, 5.7], "900 K": [5.3, 5.3, 5.3, 5.1]}, "highest_power_factor_over_relaxation_time_1e10_W_per_m_K2_s": {"300 K": 35, "600 K": 59, "900 K": 72}, "doping_at_that_power_factor_per_cm3": {"300 K": 1e+21, "600 K": 1e+21, "900 K": 1e+21}, "seebeck_coefficient_at_that_power_factor_microvolt_per_K": {"300 K": 163, "600 K": 220, "900 K": 256}, "gap_of_these_bands_eV": 2.53}, "ground_state": {"method": "r²SCAN", "program": "dft", "energy_above_hull_meV_per_atom": 6, "magnetic_order": "none"}, "notes_on_the_results": {"notes": ["The bands have a gap of 2.53 eV, against a gap of 2.55 eV without spin–orbit coupling.", "Within 0.3 eV of their top, the valence bands have maxima at A (one valley, shared by 2 bands), at A (one valley, 0.02 eV lower), at Γ (one valley, shared by 2 bands, 0.13 eV lower), at Γ (one valley, 0.25 eV lower) and further off at other points. Valleys with a barrier of under 15 meV between them count as one.", "The highest power factor is sought among the dopings of 10¹⁷ to 10²¹ per cm³ that give the coefficient the carriers' own sign, and leave the Fermi level within 0.5 eV of the gap. At 300, 600 and 900 K it is still rising at one of those limits."]}, "run_times": {"this_property": ["r²SCAN+SOC single point with band energies, 3 runs (15 atoms, 4×4×4 k-mesh): from 12 s (bands at 31 k-points) to 31 s (bands at 186 k-points) on 16 vCPUs (AMD EPYC), summing to 61 s.", "BoltzTraP2, band interpolation and Boltzmann transport (15 atoms, 18 bands, 217 irreducible k-points): 8 s on 4 vCPUs (AMD EPYC).", "BoltzTraP2, band interpolation and search for valleys (15 atoms, 18 bands, 217 irreducible k-points): 4 s on 4 vCPUs (AMD EPYC).", "Together these used 17 vCPU-minutes."]}}